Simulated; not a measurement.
{"formula": "C10H16B2Cl6P2", "space_group": "Cmc2_1", "property": "relaxed structure and formation energy", "method": {"name": "r²SCAN+rVV10", "program": "dft", "known_error": "On molecular and organic crystals with hydrogen in our tests, none with a Hubbard U, it put 14 formation energies 0.1 eV per atom below their measured enthalpies, and made volumes 5% too small, on average. Its competing phases and elements may have used any of our builds. Put on one zero, their energies agreed within 0.13 meV per atom in nine of ten, but about one magnetic run in fifty ended in another state."}, "notes": ["A learned potential took the relaxation's first steps, and DFT finished it. No distortion of lower symmetry was looked for, except any that an order of spins or orbitals brings, so the crystal may be unstable against one.", "The hull is built from a list of measured and predicted phases of these elements, in the same method. Most of those were relaxed by a learned potential and then loosely by DFT, which in a few left the potential's cell as it was.", "The formation energy leaves out zero-point energy, which matters with so much hydrogen.", "The cohesive energy is relative to free atoms, and not to free molecules.", "The groups are judged by their atoms' distances, and leave out bonds to metals.", "A label such as C1 counts that element's sites, in the structure's order.", "Our list of phases has no other structure of this formula, so none was compared.", "In a crystal of molecules, the gap in r²SCAN+rVV10 was typically 35 to 45% narrower than by G₀W₀ in our tests."], "structure": {"cell": {"a": 10.219, "b": 13.311, "c": 13.655}, "sites": [["C", "8b", 0.0686, 0.1174, 0], ["C", "8b", 0.0681, 0.2543, 0.1144], ["C", "8b", 0.137, 0.1862, 0.0573], ["C", "8b", 0.2208, 0.068, 0.506], ["C", "8b", 0.2225, 0.4179, 0.3585], ["H", "8b", 0.121, 0.3069, 0.1601], ["H", "8b", 0.1453, 0.1068, 0.548], ["H", "8b", 0.1522, 0.3851, 0.4097], ["H", "8b", 0.174, 0.4745, 0.3136], ["H", "8b", 0.2112, 0.4694, 0.0557], ["H", "8b", 0.2431, 0.1864, 0.0587], ["H", "8b", 0.2365, 0.1408, 0.8121], ["H", "8b", 0.2264, 0.3775, 0.9611], ["B", "4a", 0, 0.0303, 0.3487], ["B", "4a", 0, 0.3539, 0.6957], ["P", "8b", 0.148, 0.0236, 0.9263], ["Cl", "4a", 0, 0.0287, 0.7269], ["Cl", "4a", 0, 0.168, 0.3486], ["Cl", "4a", 0, 0.2828, 0.5779], ["Cl", "4a", 0, 0.491, 0.6656], ["Cl", "8b", 0.1491, 0.3231, 0.7668]], "relaxed_in": "r²SCAN+rVV10", "before_relaxation": {"source": "a measured one from the Crystallography Open Database", "space_group": "Cmc2_1", "cell": {"a": 10.348, "b": 13.475, "c": 13.74}, "sites": [["C", "8b", 0.0675, 0.1186, 0], ["C", "8b", 0.0673, 0.2537, 0.1146], ["C", "8b", 0.1356, 0.1866, 0.0577], ["C", "8b", 0.2207, 0.0644, 0.5064], ["C", "8b", 0.2269, 0.4151, 0.3579], ["H", "8b", 0.1128, 0.3001, 0.1539], ["H", "8b", 0.1539, 0.0951, 0.547], ["H", "8b", 0.163, 0.3868, 0.4026], ["H", "8b", 0.1849, 0.4641, 0.3158], ["H", "8b", 0.2155, 0.4686, 0.048], ["H", "8b", 0.2274, 0.1867, 0.0579], ["H", "8b", 0.2359, 0.1378, 0.8178], ["H", "8b", 0.2364, 0.3844, 0.9674], ["B", "4a", 0, 0.0286, 0.3501], ["B", "4a", 0, 0.3545, 0.6975], ["P", "8b", 0.1471, 0.0258, 0.9266], ["Cl", "4a", 0, 0.0276, 0.7284], ["Cl", "4a", 0, 0.1645, 0.3516], ["Cl", "4a", 0, 0.283, 0.582], ["Cl", "4a", 0, 0.4894, 0.6672], ["Cl", "8b", 0.1471, 0.3252, 0.7683]]}}, "values": {"formation_energy_eV_per_atom": -0.392, "energy_above_hull_meV_per_atom": 35, "cohesive_energy_eV_per_atom": 4.34, "band_gap_eV": 4.3, "gap_is_direct": true, "least_direct_gap_eV": 4.3, "density_g_per_cm3": 1.55, "volume_Å3_per_atom": 12.9, "magnetic_order": "none", "covalent_groups_of_non_metals_per_formula_unit": {"C10H16BCl2P2": 1, "BCl4": 1}, "dimensions_of_bonding": 0, "is_polar": true, "nearest_neighbours_Å": {"C–H": 1.08, "C–C": 1.39, "C–P": 1.79, "B–Cl": 1.83}, "neighbours": {"C1": "2 C at 1.39 and 1.40 Å (120° apart) and 1 P at 1.80 Å", "C2 and C3": "1 H at 1.08 Å and 2 C at 1.39 Å (C–C–C 119 to 120°)", "C4 and C5": "3 H at 1.09 Å and 1 P at 1.79 to 1.80 Å", "H1, H2, H3, H4, H5, H6, H7 and H8": "1 C at 1.08 to 1.09 Å", "B1": "2 Cl at 1.83 and 1.84 Å and 2 P at 1.98 Å", "B2": "4 Cl (2 at 1.85 and 2 at 1.87 Å)", "P": "3 C (1 at 1.79 and 2 at 1.80 Å) and 1 B at 1.98 Å", "Cl1, Cl2, Cl3, Cl4 and Cl5": "1 B at 1.83 to 1.87 Å"}, "lowest_mixture_of_other_formulas": [{"formula": "C4H12PCl", "space_group": "P6_3mc", "share_of_atoms": 0.667, "formation_energy_eV_per_atom": -0.318, "structure_is_by_analogy": true}, {"formula": "BCl3", "space_group": "P6_3/m", "share_of_atoms": 0.173, "formation_energy_eV_per_atom": -1.172, "structure_is_from": "the Materials Project"}, {"formula": "C", "share_of_atoms": 0.13}, {"formula": "BP", "space_group": "F-43m", "share_of_atoms": 0.025, "formation_energy_eV_per_atom": -0.495, "structure_is_from": "the Materials Project"}, {"formula": "P", "share_of_atoms": 0.006}], "energy_above_that_mixture_meV_per_atom": 35}, "measured": ["Measured at 100 K: a = 10.348 Å, b = 13.475 Å and c = 13.740 Å (Burt et al., Inorganic chemistry, 2016; COD 4348575). The relaxed volume is 3.0% smaller. In the measured cell, the relaxed fractional coordinates put every atom but H within 0.07 Å of its measured place, and every H within 0.19 Å. A measured place of H is often rough, above all where it was found with X-rays, which hardly see H and put it too near the atom that it is bonded to."], "notes_on_the_results": {"notes": ["The strongest bonds, judged by their lengths, form separate C₁₀H₁₆BP₂Cl₂ and BCl₄ groups, and the shortest contact between those is H–H at 2.63 Å. That joins two of one kind of part, and not parts of different kinds. Between atoms other than H it is C–Cl at 3.47 Å.", "The formation energy is relative to graphite, H₂ molecules, α-rhombohedral B, black P (measured enthalpies usually start from red P or else from white P, which lies higher) and Cl₂ molecules.", "No moments survive from a start with parallel spins.", "The band gap is direct, at the zone-boundary point k = (0, 1, 0). Here k is in the reciprocal axes of the conventional cell."]}, "run_times": {"relaxation_and_ground_state": ["The learned potential PET-MAD, first guess at the structure, which DFT may not use (72 atoms): 18 s on 4 vCPUs (Intel Xeon).", "r²SCAN+rVV10 single point (72 atoms, 16 k-points, spin-polarised): 40 s on 16 vCPUs (Intel Xeon).", "r²SCAN+rVV10 relaxation, 2 runs (72 atoms): 29 s (48 k-points, 2 steps) and 48 s (16 k-points, 10 steps) on 16 vCPUs.", "r²SCAN+rVV10 single point with band energies, 3 runs (72 atoms, 16 k-points): from 30 s (bands at 14 k-points) to 74 s (bands at 52 k-points) on 16 vCPUs, summing to 2.9 min.", "Together these used 78 vCPU-minutes."]}}